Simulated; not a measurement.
{"formula": "YMg2As2", "space_group": "P-3m1", "property": "Bader charges", "method": {"name": "r²SCAN, with Bader's analysis of the density", "program": "our DFT code", "known_error": "In our tests on over 100 crystals, our DFT code's and VASP's mean charges of an element differed by 0.01 e in the median, and by about 0.3 e at most, in perchlorates, where our DFT code's match a calculation with all the electrons."}, "notes": ["A Bader charge is not an oxidation state: in a salt it's usually smaller, and in an alloy it also counts how the atoms share the space.", "Our own script averages the atoms' charges, and gives any maximum of the density on a bond between two like atoms of a non-metal or metalloid to those atoms.", "Electrons between the atoms, as in an electride, count as an atom's unless the density has a maximum there."], "values": {"mean_charges_e": {"Y": 1.67, "Mg": 1.59, "As": -2.43}, "mean_basin_volumes_Å3": {"Y": 17.2, "Mg": 6.5, "As": 40.5}}, "structure": {"cell": {"a": 4.305, "c": 6.926}, "sites": [["Y", "1a", 0, 0, 0], ["Mg", "2d", "1/3", "2/3", 0.3602], ["As", "2d", "1/3", "2/3", 0.7532]], "relaxed_in": "r²SCAN", "starting_structure": "a calculated one from the Alexandria database"}, "ground_state": {"method": "r²SCAN", "program": "our DFT code", "energy_above_hull_meV_per_atom": 94, "magnetic_order": "none"}, "run_times": {"this_property": ["Our DFT code, r²SCAN single point with Bader charges (5 atoms, 972 k-points): 18 s on 4 vCPUs (Intel Xeon)."]}}